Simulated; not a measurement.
{"formula": "La2W2O9", "space_group": "P-1", "property": "point defect", "of": {"defect": "La on W's site", "site": ["W", "2i", 0.3435, 0.3543, 0.7971]}, "method": {"name": "DD-RSH-CAM supercell at one k-point, with the atoms held where r²SCAN left them after a search in PBEsol, and corrected for its size", "program": "VASP 6.6.1, with our DFT code for the band gap and the permittivities, and pydefect 0.10.1 for the correction", "known_error": "This sort of defect wasn't checked systematically, but donors' levels deeper than 0.1 eV were 0.4 eV from measured ones on average, and anion vacancies' 0.2 eV."}, "notes": ["Where La has a partly filled d or f shell, its levels are less sure, since its structures and spins are r²SCAN's, and a hybrid too can misplace such a shell.", "The remaining notes are on the crystal's structure and ground state.", "In a wide-gap oxide of Ti, V, Nb, Ta, Mo or W, the gap in r²SCAN is typically 0 to 15% below the measured edge of absorption, by our tests."], "caution": "Some of these results are doubtful; see the notes after them.", "values": {"host_band_gap_eV": 5.59, "stable_charges": null, "transition_levels": [{"charges": "+3/+2", "above_valence_band_eV": 1.23, "below_conduction_band_eV": 4.36}, {"charges": "+2/+1", "above_valence_band_eV": 2.22, "below_conduction_band_eV": 3.37}, {"charges": "+1/0", "above_valence_band_eV": 2.68, "below_conduction_band_eV": 2.91}, {"charges": "0/-3", "above_valence_band_eV": null, "below_conduction_band_eV": null}]}, "structure": {"cell": {"a": 7.048, "b": 7.292, "c": 7.304, "alpha": 70.42, "beta": 83.41, "gamma": 84.98}, "sites": [["La", "2i", 0.124, 0.4123, 0.2708], ["La", "2i", 0.3427, 0.8486, 0.742], ["W", "2i", 0.2219, 0.9385, 0.2711], ["W", "2i", 0.3435, 0.3543, 0.7971], ["O", "2i", 0.0091, 0.0955, 0.2288], ["O", "2i", 0.1581, 0.7459, 0.4909], ["O", "2i", 0.1545, 0.354, 0.65], ["O", "2i", 0.1818, 0.5282, 0.9038], ["O", "2i", 0.2275, 0.8181, 0.0887], ["O", "2i", 0.3127, 0.0899, 0.4166], ["O", "2i", 0.3564, 0.1973, 0.0544], ["O", "2i", 0.4786, 0.4649, 0.292], ["O", "2i", 0.4873, 0.1542, 0.7233]], "relaxed_in": "r²SCAN", "starting_structure": "a measured one from the Crystallography Open Database"}, "ground_state": {"method": "r²SCAN", "program": "our DFT code", "energy_above_hull_meV_per_atom": 0, "magnetic_order": "none"}, "notes_on_the_results": {"notes": ["Charges from +3 to −3 were calculated, in a supercell of 78 atoms whose images lie 9.7 Å apart. There, at one mean-value k-point, away from Γ, VASP relaxed 23 defect structures with PBEsol, and then, with r²SCAN, the best at each charge that the defect held. A relaxation stops, often at its first step in the second functional, once it is predicted to gain under 4 meV more in the first or 8 meV in the second, and that gain is counted. One that runs out of steps may have up to 50 meV left. The size correction (after Kumagai and Oba) uses a static permittivity of 15 to 39 by axis. Of two sites it is on the one that is lowest at a charge of −3, by 0.32 eV in PBEsol. Its other charges were started only there, and on another site its levels may differ.", "VASP then ran DD-RSH-CAM on seven of the defect's structures and on the perfect cell, with the atoms held. Those are the states that were stable in r²SCAN or might become so, and the hybrid hasn't tested any other charge. The valence-band top is the perfect cell's highest level, moved by r²SCAN's step from its k-point to the true top, and the gap of 5.6 eV is DD-RSH-CAM's by our DFT code. These values leave out spin–orbit coupling, which narrows the ground state's gap by 0.02 eV. DD-RSH-CAM's share of exact exchange falls from 100% at short range to 22% at long range, which is the inverse of the crystal's electronic permittivity, and is half way between at 0.3 Å. Where a band edge is made of d levels whose shell isn't full, DD-RSH-CAM's gap can be far too wide: by 1 to 3 eV in the monoxides from MnO to NiO (Liu et al., 2020, J. Phys.: Condens. Matter 32, 015502). In our tests it is 0.7 eV too wide in TiO₂, whose shell is empty, and in LiCoO₂, whose cobalt has no moment, it is 6.5 eV where HSE06 gives 4.2.", "The study in r²SCAN has these doubts. The closed shell at a charge of −1 came out unstable beside a stable open one, from whose structure it wasn't started. So a lower form or spin of it may have been missed, and its energy and levels aren't settled. The hybrid ran only on its structures, so a level beside a charge of −1 isn't settled here either.", "As the Fermi level rises through the gap, the defect's charge seems to go from +3 to +2, then +1, then 0, then −3. (+3/+2) lies 1.23 eV above the valence-band top and 4.36 eV below the conduction-band bottom. (+2/+1) lies 2.22 eV above the valence-band top and 3.37 eV below the conduction-band bottom. (+1/0) lies 2.68 eV above the valence-band top and 2.91 eV below the conduction-band bottom. (0/−3) isn't settled, and came out 2.78 eV above the valence-band top and 2.81 eV below the conduction-band bottom. It takes more than one electron at once (negative U), and there the charge −1 lies 2.85 eV higher and −2 lies 0.30 eV higher.", "Counting from the valence-band top, the study from r²SCAN's energies, in HSE06's gap of 4.5 eV, has (+3/+2) at 0.55 eV; (+2/+1) at 1.13 eV; (+1/0) at 1.69 eV; (0/−3) at 1.87 eV. That puts (+3/+2) 3.94 eV, (+2/+1) 3.36 eV, (+1/0) 2.79 eV and (0/−3) 2.61 eV below HSE06's conduction-band bottom. Not all of that study's levels are settled.", "At a charge of −3, it has 5 O at 2.23 to 2.40 Å, where W had 5 O at 1.81 to 1.93 Å, and lies 0.4 Å off the site. At a charge of 0, with one unpaired electron and 85% of the atoms' spin on two O, it has 4 O at 2.20 to 2.46 Å, where W had 5 O at 1.81 to 1.93 Å (of which 1 O is now 2.72 Å away), and lies 0.7 Å off the site, and one O atom has moved 1.2 Å away from the defect's site. At a charge of +1, it has 4 O at 2.19 to 2.47 Å, where W had 5 O at 1.81 to 1.93 Å (of which 1 O is now 3.09 Å away), and lies 0.7 Å off the site, and one O atom has moved 1.2 Å away from the defect's site. At a charge of +2, with one unpaired electron and 84% of the atoms' spin on one O, it has 5 O at 2.25 to 2.70 Å, where W had 5 O at 1.81 to 1.93 Å (of which 1 O is now 3.04 Å away), and lies 0.8 Å off the site, and one O atom has moved 1.3 Å away from the defect's site. At a charge of +3, it has 9 O at 2.39 to 2.63 Å, where W had 5 O at 1.81 to 1.93 Å, and lies 1.8 Å off the site, and 2 O atoms have moved 1.4 to 1.6 Å off their sites.", "At a charge of 0, DD-RSH-CAM leaves a force of 2.2 eV/Å, net of any in the perfect cell, on an atom, so that state might gain up to some tenths of an eV by relaxing.", "This La has no valence electron left to give once the defect's charge is −3, so at +1 and +3 the further holes are on the host's atoms, some of which may have formed a new bond. Only the nearest neighbours are listed, so longer bonds may be left out.", "In the study in r²SCAN, the last hole at a charge of +3 is bound hardly more deeply, if at all, than one that traps itself in the perfect crystal, which gains 0.83 eV with its self-interaction avoided. So it may belong or pass to the host, and that charge may not be stable.", "Another form of this crystal is 4 meV per atom lower, so this one may be unstable to a distortion that this supercell can't hold."]}, "run_times": {"this_property": ["Our DFT code, r²SCAN DFPT permittivity and Born charges with their ground state (26 atoms, 36 k-points, further k-points of its own for the field's response): 4 s on one H100 GPU.", "Our DFT code, RPA@r²SCAN dielectric matrix at one q-point with its ground state (26 atoms, 2 k-points, 1,464 empty bands, 150 eV screening cutoff): 60 s on 16 vCPUs (AMD EPYC).", "Our DFT code, DD-RSH-CAM single point (26 atoms, 3×3×3 k-mesh): 2.7 min on 16 vCPUs (AMD EPYC).", "Our DFT code, DD-RSH-CAM's screened stand-in single point with band energies (26 atoms, 3×3×3 k-mesh, bands at 1 k-point): 3.4 min on 16 vCPUs (AMD EPYC).", "Our DFT code, r²SCAN single point (26 atoms, 36 k-points): 26 s on 4 vCPUs (Intel Xeon Platinum 8259CL).", "Our DFT code, HSE06 single point with band energies (26 atoms, 3×3×3 k-mesh, bands at 1 k-point): 2.2 min on 16 vCPUs (AMD EPYC).", "Our DFT code, r²SCAN single point with band energies (26 atoms, 60 k-points, bands at 4 k-points): 65 s on 4 vCPUs (Intel Xeon Platinum 8259CL).", "Our DFT code, r²SCAN DFPT Γ-point phonons, permittivity and Born charges with their ground state (26 atoms, 36 k-points, further k-points of its own for the field's response): 6 s on one H100 GPU.", "pydefect, finite-size charge corrections, 32 runs: 2 to 4 s each on 4 vCPUs, summing to 86 s.", "Its runs, timed or not, include those on the perfect crystal, and the semilocal search for the defect's structures."]}}